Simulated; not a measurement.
{"formula": "Sc5VRu6", "space_group": "Cmmm", "property": "relaxed structure and formation energy", "method": {"name": "r²SCAN", "program": "dft", "known_error": "On alloys and other crystals with few anions or none in our tests, it missed measured formation enthalpies by 0.05 eV per atom and volumes by 1.5% on average. Its competing phases and elements may have used any of our builds. Put on one zero, their energies agreed within 0.13 meV per atom in nine of ten, but about one magnetic run in fifty ended in another state."}, "notes": ["A learned potential took the relaxation's first steps, and DFT finished it. No distortion of lower symmetry was looked for, except any that an order of spins or orbitals brings, so the crystal may be unstable against one.", "The hull is built from a list of measured and predicted phases of these elements, in the same method. Most of those were relaxed by a learned potential and then loosely by DFT, which in a few left the potential's cell as it was.", "In our tests the cohesive energies of 22 transition metals missed by 0.4 eV per atom on average, and a compound carries its elements' errors in proportion.", "The states at the Fermi level are averaged over about 0.1 eV.", "A label such as Sc1 counts that element's sites, in the structure's order.", "The formation energy is relative to hcp Sc (ferromagnetic in r²SCAN, unlike the real metal; the moments lower that metal by about 40 meV per Sc atom), bcc V and hcp Ru.", "Our list of phases has no other structure of this formula, so none was compared."], "values": {"formation_energy_eV_per_atom": -0.555, "energy_above_hull_meV_per_atom": 2, "cohesive_energy_eV_per_atom": 5.77, "band_gap_eV": 0.0, "states_at_fermi_level_per_eV_per_atom": 0.65, "unenhanced_sommerfeld_coefficient_mJ_per_K2_per_mol_of_atoms": 1.52, "density_g_per_cm3": 7.76, "volume_Å3_per_atom": 15.72, "magnetic_order": "none", "dimensions_of_bonding": 3, "is_polar": false, "nearest_neighbours_Å": {"V–Ru": 2.63, "Sc–Ru": 2.68}, "neighbours": {"Sc1": "8 Ru (4 at 2.69 and 4 at 2.79 Å), 4 Sc at 3.15 Å and 2 V at 3.16 Å", "Sc2": "8 Ru (4 at 2.77, 2 at 2.79 and 2 at 2.84 Å) and 6 Sc (2 at 3.15 and 4 at 3.16 Å)", "Sc3": "8 Ru (2 at 2.68, 4 at 2.71 and 2 at 2.78 Å), 2 V at 3.15 Å and 4 Sc at 3.16 Å", "V": "8 Ru (4 at 2.63 and 4 at 2.68 Å) and 6 Sc (4 at 3.15 and 2 at 3.16 Å)", "Ru1": "6 Sc (2 at 2.68 and 4 at 2.79 Å), 2 V at 2.68 Å and 5 Ru (1 at 2.97 and 4 at 3.09 Å)", "Ru2": "1 V at 2.63 Å, 7 Sc at 2.69 to 2.84 Å and 3 Ru (1 at 3.06 and 2 at 3.09 Å)"}, "lowest_mixture_of_other_formulas": [{"formula": "ScRu", "space_group": "Pm-3m", "share_of_atoms": 0.5, "formation_energy_eV_per_atom": -0.559, "structure_is_from": "the Materials Project"}, {"formula": "Sc2VRu3", "space_group": "Cmmm", "share_of_atoms": 0.5, "formation_energy_eV_per_atom": -0.554, "structure_is_from": "Alexandria"}], "energy_above_that_mixture_meV_per_atom": 2}, "structure": {"cell": {"a": 4.462, "b": 13.374, "c": 6.323}, "sites": [["Sc", "2a", 0, 0, 0], ["Sc", "4i", 0, 0.3336, 0], ["Sc", "4j", 0, 0.3336, 0.5], ["V", "2d", 0, 0, 0.5], ["Ru", "4l", 0, 0.5, 0.2652], ["Ru", "8n", 0, 0.1597, 0.2579]], "relaxed_in": "r²SCAN", "before_relaxation": {"source": "a calculated one from the Alexandria database", "space_group": "Cmmm", "cell": {"a": 4.489, "b": 13.421, "c": 6.374}, "sites": [["Sc", "2a", 0, 0, 0], ["Sc", "4i", 0, 0.3335, 0], ["Sc", "4j", 0, 0.3334, 0.5], ["V", "2d", 0, 0, 0.5], ["Ru", "4l", 0, 0.5, 0.2645], ["Ru", "8n", 0, 0.1598, 0.2578]]}}, "notes_on_the_results": {"notes": ["The relaxed crystal is itself among the listed phases, one from Alexandria.", "No lower state came from starting with parallel or opposed spins."]}, "run_times": {"relaxation_and_ground_state": ["The learned potential PET-OMat, first guess at the structure, which DFT may not use (12 atoms): 8 s on 4 vCPUs (Intel Xeon).", "r²SCAN single point, 7 runs (12 atoms): from 13 s (162 k-points, light settings) to 24 s (162 k-points, spin-polarised, light settings) on 4 vCPUs (AMD EPYC), summing to 2.1 min.", "r²SCAN single point, 5 runs: from 13 s (12 atoms, 480 k-points) to 24 s (24 atoms, 96 k-points, spin-polarised, light settings) on 16 vCPUs (AMD EPYC), summing to 1.7 min.", "r²SCAN relaxation, 2 runs (12 atoms, 4 steps): 11 s (192 k-points) and 17 s (480 k-points) on 16 vCPUs (AMD EPYC).", "r²SCAN single point with band energies (12 atoms, 216 k-points, bands at 214 k-points): 13 s on 16 vCPUs (AMD EPYC).", "Together these used 47 vCPU-minutes."]}}